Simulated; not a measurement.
{"formula": "SrMgPt", "space_group": "P4/nmm", "property": "plasma frequency and Fermi velocity", "method": {"name": "r²SCAN", "program": "The DFT code and BoltzTraP2 26.3.1", "known_error": "In our tests on 28 metals, its plasma frequencies missed the measured ones by 13% in the median and were mostly too high, most of all in the magnets Fe and FeSn, at 1.7 and 2.6 times the measured."}, "notes": ["BoltzTraP2 interpolated the bands from 858 irreducible k-points. The sums over the Fermi surface are at 300 K, without spin–orbit coupling. The plasma frequency is Drude's, unscreened. All electrons are taken to have one mean free path λ, which isn't calculated. Correlations that make electrons heavier are left out."], "structure": {"origin_choice": 2, "cell": {"a": 4.367, "c": 7.719}, "sites": [["Sr", "2c", 0.25, 0.25, 0.348], ["Mg", "2a", 0.75, 0.25, 0], ["Pt", "2c", 0.25, 0.25, 0.7884]], "relaxed_in": "r²SCAN", "starting_structure": "a calculated one from the Open Quantum Materials Database"}, "values": {"plasma_frequency_eV": 3.89, "rms_fermi_velocity_1e5_m_per_s": 6.79, "resistivity_times_mean_free_path_1e-16_ohm_m2": 23.1, "lowest_plasma_frequency_eV": 2.84, "highest_plasma_frequency_eV": 4.32, "resistivity_times_mean_free_path_along_best_axis_1e-16_ohm_m2": 19.3, "resistivity_times_mean_free_path_along_worst_axis_1e-16_ohm_m2": 38.6}, "ground_state": {"method": "r²SCAN", "program": "dft", "energy_above_hull_meV_per_atom": 0, "magnetic_order": "none"}, "notes_on_the_results": {"notes": ["The plasma frequency is 4.32 eV in the ab plane and 2.84 along c, with a root mean square of 3.89. On their own k-mesh, these sums have 0.31 states per eV and atom at the Fermi level.", "The resistivity times λ is 19.3 × 10⁻¹⁶ Ω m² in the ab plane and 38.6 along c, with a harmonic mean of 23.1."]}, "run_times": {"this_property": ["r²SCAN single point with band energies, 2 runs (6 atoms, 294 k-points): 12 s (bands at 60 k-points) and 13 s (bands at 147 k-points) on 4 vCPUs (AMD EPYC).", "r²SCAN single point with band energies, 5 runs (6 atoms, 294 k-points): from 8 s (bands at 320 k-points) to 12 s (bands at 858 k-points) on 16 vCPUs (AMD EPYC), summing to 47 s.", "BoltzTraP2, band interpolation and Boltzmann transport, 4 runs (6 atoms, 6 bands): from 6 s (324 irreducible k-points) to 10 s (858 irreducible k-points) on 4 vCPUs (AMD EPYC), summing to 33 s.", "Together these used 16 vCPU-minutes."]}}